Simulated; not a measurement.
{"formula": "C8H8Cl2N4Zn", "space_group": "Ccce", "property": "electric field gradients and quadrupole couplings", "method": {"name": "r²SCAN+rVV10", "program": "dft", "known_error": "In our tests on 74 crystals, 83 quadrupole couplings of various elements lay typically 10% from the measured ones, and within 25% four times in five, though small ones can be far off."}, "notes": ["The gradients are for atoms at rest. Vzz is the tensor's principal value of largest size. A coupling is the size of eQVzz/h, for the isotope's tabulated quadrupole moment Q (Stone, IAEA, INDC(NDS)-0833, 2021). A site's number counts its element's sites in the structure's order.", "Our tests had no ²H, and no ¹⁴N in a molecule. Where water or a CH₃, NH₃ or NH₄ group turns, a measured coupling is an average, and can be far smaller.", "The remaining notes are on the crystal's structure and ground state.", "The gap in r²SCAN+rVV10 is typically 20 to 30% too narrow, by our tests."], "values": {"sites": {"Zn": {"Vzz_1e21_V_per_m2": 0.71, "asymmetry": 0.12, "isotope": "67Zn", "quadrupole_coupling_size_MHz": 2.09, "highest_NQR_line_MHz": 0.625}, "C1": {"Vzz_1e21_V_per_m2": 3.31, "asymmetry": 0.79}, "C2": {"Vzz_1e21_V_per_m2": 3.3, "asymmetry": 0.79}, "N": {"Vzz_1e21_V_per_m2": -8.18, "asymmetry": 0.48, "isotope": "14N", "quadrupole_coupling_size_MHz": 4.04, "highest_NQR_line_MHz": 3.51}, "H1": {"Vzz_1e21_V_per_m2": 2.77, "asymmetry": 0.06, "isotope": "2H", "quadrupole_coupling_size_MHz": 0.192, "highest_NQR_line_MHz": 0.147}, "H2": {"Vzz_1e21_V_per_m2": 2.76, "asymmetry": 0.06, "isotope": "2H", "quadrupole_coupling_size_MHz": 0.191, "highest_NQR_line_MHz": 0.146}, "Cl": {"Vzz_1e21_V_per_m2": 7.12, "asymmetry": 0.06, "Vzz_axis": "along b (towards a neighbouring Zn)", "isotope": "35Cl", "quadrupole_coupling_size_MHz": 14.1, "highest_NQR_line_MHz": 7.04}}}, "structure": {"origin_choice": 2, "cell": {"a": 10.051, "b": 10.456, "c": 10.112}, "sites": [["Zn", "4a", 0, 0.25, 0.25], ["C", "16i", 0.1456, 0.171, 0.5069], ["C", "16i", 0.2423, 0.1724, 0.6047], ["N", "16i", 0.1536, 0.2487, 0.4026], ["H", "16i", 0.0616, 0.1065, 0.5127], ["H", "16i", 0.2354, 0.1096, 0.6895], ["Cl", "8f", 0, 0.0182, 0.25]], "relaxed_in": "r²SCAN+rVV10", "starting_structure": "a measured one from the Crystallography Open Database"}, "ground_state": {"method": "r²SCAN+rVV10", "program": "dft", "energy_above_hull_meV_per_atom": 248, "magnetic_order": "none"}, "notes_on_the_results": {"notes": ["By Löwdin's projections, Cl's p orbital along the axis of Vzz holds 1.86 electrons, and the two across it 1.95 each on average. These counts move charge from anions to cations, so they compare only between sites with like neighbours, and to about 0.03 electron. In our tests an imbalance of under 0.2 electron followed the gradient poorly."]}, "run_times": {"this_property": ["r²SCAN+rVV10 single point with electric field gradients (46 atoms, 72 k-points): 14 s on 16 vCPUs (AMD EPYC).", "r²SCAN+rVV10 single point (46 atoms, 72 k-points): 20 s on 16 vCPUs (AMD EPYC).", "Together these used 9.1 vCPU-minutes."]}}